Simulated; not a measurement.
{"formula": "V4CoPt5", "space_group": "Pmmm", "property": "orbital make-up of the electronic states", "method": {"name": "r²SCAN, with Löwdin's projections of the states", "program": "our DFT code", "known_error": "In our tests on 61 crystals, our DFT code and VASP agreed within 0.05 eV on a centre and 1 point on a share nine times in ten, but another choice of orbitals often changes a share by 10 to 60% of itself, and typically moves a centre by 0.1 eV, or by 0.3 for an early metal's d and 0.7 for a metal's p."}, "notes": ["Our DFT code projects the states on free atoms' orbitals, made orthogonal by Löwdin's method, and our own script averages over energy, so counts and shares are approximate.", "A shell's centre is the mean energy of the middle 80% of its filled states, over all its element's atoms, and its marks are the means around their 10% and 90% points. Its count includes its share of the bonds, so a formally empty shell has one too.", "Energies are from the Fermi level, and states are counted down to −12 eV, or −17 for V 3d. A shell may have gaps between its marks, so its centre is a mean and needn't be a level. Weight in a distant band can pull a mark far out, and the centre too.", "Densities of states are of both spins, and are converged to about 5%, except beside narrow peaks and in dips. Those at the Fermi level are averaged over about 0.1 eV, so beside a steep edge they take in its tail.", "The rest of the states lies in shells that aren't named, such as most elements' outer s, or in no orbital, as between the atoms. Most metals' empty p shells aren't projected on, so their neighbours' counts and shares take in part of that weight.", "These states are calculated without spin–orbit coupling, which would split Pt 5d.", "The remaining notes are on the crystal's structure and ground state.", "r²SCAN puts the magnetic metals Cr, Fe and Co too low in energy beside many of their compounds, so one that has been made can seem unstable, most of all where that element is among its competing phases.", "r²SCAN can give a metal moments that are too large, or that the real one lacks, and can choose the wrong order."], "caution": "The crystal's structure or ground state is in some doubt; see the notes after the results.", "structure": {"cell": {"a": 2.702, "b": 3.846, "c": 13.533}, "sites": [["V", "2q", 0, 0, 0.1966], ["V", "2q", 0, 0, 0.3982], ["Co", "1a", 0, 0, 0], ["Pt", "1h", 0.5, 0.5, 0.5], ["Pt", "2t", 0.5, 0.5, 0.0981], ["Pt", "2t", 0.5, 0.5, 0.2992]], "relaxed_in": "r²SCAN", "starting_structure": "a calculated one from the Alexandria database"}, "values": {"filled_shells": {"V 3d": {"electrons_per_atom": 3.9, "centre_eV": -1.99, "lower_mark_eV": -5.4, "upper_mark_eV": -0.4}, "Co 3d": {"electrons_per_atom": 7.7, "centre_eV": -2.4, "lower_mark_eV": -4.9, "upper_mark_eV": -0.6}, "Pt 5d": {"electrons_per_atom": 8.9, "centre_eV": -4.3, "lower_mark_eV": -6.2, "upper_mark_eV": -2.0}}, "states_at_the_fermi_level_per_eV_per_atom": 0.68, "mean_states_per_eV_per_atom_in_ranges_from_the_fermi_level": {"−1.5 to 0 eV": 0.98, "−0.3 to 0 eV": 0.7, "0 to 0.3 eV": 0.58, "0 to 1.5 eV": 1.02}, "shares_at_the_fermi_level_percent": {"V 3d": 64, "Pt 5d": 17, "Co 3d": 10, "the rest": 10}, "states_at_the_fermi_level_per_eV_per_atom_of_its_element": {"V 3d": 1.09, "Co 3d": 0.68, "Pt 5d": 0.23}}, "ground_state": {"method": "r²SCAN", "program": "our DFT code", "energy_above_hull_meV_per_atom": 58, "magnetic_order": "antiferromagnetic", "kind_of_order_is_decided_in_this_method": false}, "notes_on_the_results": {"notes": ["Within 1.5 eV of the Fermi level the density of states, per eV and atom and averaged over about 0.1 eV, is highest (1.36) at +1.05 eV. Within 1.5 eV of the Fermi level it is lowest (0.54) at +0.20 eV.", "The remaining notes are on the crystal's structure and ground state.", "The magnetic order is undecided, since the lowest states are too close to rank with confidence."]}, "run_times": {"this_property": ["Our DFT code, r²SCAN single point with density of states (20 atoms, 8×8×8 k-mesh, 15×15×15 k-mesh for the density of states, spin-polarised): 7.8 min on 16 vCPUs (Intel Xeon)."]}}